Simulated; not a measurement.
{"series": "β-Hydride elimination from NMe2 in MH3(NMe2), in the gas", "what_changes": "the central atom, M", "about": "These values are gathered from the members' own records, and the series may have further members that aren't given here. A pair of members is compared in the methods that have both. The methods disagree on it if two put it in opposite orders, each by more than any stated margin, and it's otherwise too close to tell if one is within that margin. Signs are counted likewise. A percentage is null where the mean size is within the margin. Agreement between methods doesn't show that they're right.", "quantities": [{"quantity": "the reaction's enthalpy at 298 K, in kJ/mol", "methods_and_checks": ["Single points, in Gaussian bases, on PBE0-D3(BJ) structures, with shared vibrational and spin–orbit terms. CCSD(T) is in a triple-zeta basis, with MP2's correction to quadruple zeta. A member may never have been made. The check that follows covers only the members that are marked as within it. On 16 measured enthalpies of reductive elimination (of H2, CH4, SiH4 or a halogen, mostly from groups 13 and 14), ωB97M-V is off by a mean of 11 kJ/mol (3.7%), and passes the marks that were set beforehand."], "members": [{"member": "SiH3(NMe2)", "ωB97M-V": 136.7, "PBE0-D3(BJ)": 144.8, "r²SCAN-D4": 136.8, "ωB97M(2)": 135.7, "CCSD(T)": 131.5}, {"member": "GeH3(NMe2)", "ωB97M-V": 87.8, "PBE0-D3(BJ)": 97.0, "r²SCAN-D4": 88.8, "ωB97M(2)": 89.8, "CCSD(T)": 86.2}, {"member": "SnH3(NMe2)", "ωB97M-V": 77.0, "PBE0-D3(BJ)": 86.1, "r²SCAN-D4": 80.0, "ωB97M(2)": 79.6, "CCSD(T)": 76.9}], "agreement": {"margin": 4.0, "all methods": {"on_each_member's_sign": {"agree": 3, "disagree": 0}, "on_each_pair's_order": {"agree": 3, "disagree": 0}}, "PBE0-D3(BJ) against ωB97M-V": {"on_each_member's_sign": {"agree": 3, "disagree": 0}, "on_each_pair's_order": {"agree": 3, "disagree": 0}, "mean_difference": 8.8, "mean_absolute_difference_as_percent_of_the_mean_size": 8.8, "mean_absolute_difference_in_changes_between_members_as_percent_of_their_mean_size": 1.8}, "r²SCAN-D4 against ωB97M-V": {"on_each_member's_sign": {"agree": 3, "disagree": 0}, "on_each_pair's_order": {"agree": 3, "disagree": 0}, "mean_difference": 1.37, "mean_absolute_difference_as_percent_of_the_mean_size": 1.4, "mean_absolute_difference_in_changes_between_members_as_percent_of_their_mean_size": 4.9}, "ωB97M(2) against ωB97M-V": {"on_each_member's_sign": {"agree": 3, "disagree": 0}, "on_each_pair's_order": {"agree": 3, "disagree": 0}, "mean_difference": 1.2, "mean_absolute_difference_as_percent_of_the_mean_size": 1.9, "mean_absolute_difference_in_changes_between_members_as_percent_of_their_mean_size": 6.0}, "CCSD(T) against ωB97M-V": {"on_each_member's_sign": {"agree": 3, "disagree": 0}, "on_each_pair's_order": {"agree": 3, "disagree": 0}, "mean_difference": -2.3, "mean_absolute_difference_as_percent_of_the_mean_size": 2.3, "mean_absolute_difference_in_changes_between_members_as_percent_of_their_mean_size": 8.5}}}, {"quantity": "the saddle point's enthalpy over the separate reactants at 298 K, in kJ/mol", "methods_and_checks": ["Single points, in Gaussian bases, on PBE0-D3(BJ) structures, with shared vibrational and spin–orbit terms. CCSD(T) is in a triple-zeta basis, with MP2's correction to quadruple zeta. A member may never have been made. The check that follows covers only the members that are marked as within it. A check on 9 measured activation energies (of β-hydride elimination from alkyls of B, Al and Ga, and of the decay of SiH4, Si2H6 and GeH4) missed its marks, as only 5 gave a saddle in PBE0. With ωB97M-V added for such saddles, 9 of the same cases give one, and ωB97M-V is off by a mean of 10 kJ/mol (6.3%), and most on Si2H6, whose saddle lies under its products. Its changes between like molecules are 83% off, and too few are clear for a verdict."], "members": [{"member": "SiH3(NMe2)", "ωB97M-V": 327.4, "PBE0-D3(BJ)": 315.6, "r²SCAN-D4": 305.6, "ωB97M(2)": 333.4, "CCSD(T)": 330.3}, {"member": "GeH3(NMe2)", "ωB97M-V": 322.8, "PBE0-D3(BJ)": 312.3, "r²SCAN-D4": 306.3, "ωB97M(2)": 329.9, "CCSD(T)": 329.1}, {"member": "SnH3(NMe2)", "ωB97M-V": 262.8, "PBE0-D3(BJ)": 253.8, "r²SCAN-D4": 243.7, "ωB97M(2)": 268.4, "CCSD(T)": 266.3}], "agreement": {"margin": 4.0, "all methods": {"on_each_member's_sign": {"agree": 3, "disagree": 0}, "on_each_pair's_order": {"agree": 2, "disagree": 0, "too_close_to_tell": 1}}, "PBE0-D3(BJ) against ωB97M-V": {"on_each_member's_sign": {"agree": 3, "disagree": 0}, "on_each_pair's_order": {"agree": 2, "disagree": 0, "too_close_to_tell": 1}, "mean_difference": -10.4, "mean_absolute_difference_as_percent_of_the_mean_size": 3.4, "mean_absolute_difference_in_changes_between_members_as_percent_of_their_mean_size": 4.3}, "r²SCAN-D4 against ωB97M-V": {"on_each_member's_sign": {"agree": 3, "disagree": 0}, "on_each_pair's_order": {"agree": 2, "disagree": 0, "too_close_to_tell": 1}, "mean_difference": -19.1, "mean_absolute_difference_as_percent_of_the_mean_size": 6.3, "mean_absolute_difference_in_changes_between_members_as_percent_of_their_mean_size": 8.2}, "ωB97M(2) against ωB97M-V": {"on_each_member's_sign": {"agree": 3, "disagree": 0}, "on_each_pair's_order": {"agree": 2, "disagree": 0, "too_close_to_tell": 1}, "mean_difference": 6.23, "mean_absolute_difference_as_percent_of_the_mean_size": 2.0, "mean_absolute_difference_in_changes_between_members_as_percent_of_their_mean_size": 2.3}, "CCSD(T) against ωB97M-V": {"on_each_member's_sign": {"agree": 3, "disagree": 0}, "on_each_pair's_order": {"agree": 2, "disagree": 0, "too_close_to_tell": 1}, "mean_difference": 4.23, "mean_absolute_difference_as_percent_of_the_mean_size": 1.4, "mean_absolute_difference_in_changes_between_members_as_percent_of_their_mean_size": 5.3}}}]}